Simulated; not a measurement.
{"step": "Ir(CH2CHCH2)3* → Ir(CH2CHCH2)2(CH2CHCH)* + H*", "covered_by": "CH2CHCH2*, 5 in the cell, or 2.8 a nm²", "face": "IrAl(110)", "about": "Part of a network of reactions for the thermal atomic layer deposition of IrAl on itself. The slab was cut from the crystal at rev-vdW-DF2's lattice (a = 3.006 Å), and is 6.5 Å thick, with its lowest 50% of atoms held and Al and Ir outermost. In rev-vdW-DF2 it had the lowest surface energy, by only 1 to 3%, of 8 endings of 5 low-index faces that aren't polar, each in its smallest cell, at chemical potentials midway between those of the film's equilibria with its two neighbouring solids. In rev-vdW-DF2's tests of this slab with Cl, CO and an adatom, a finer k-mesh than the energies' moved an energy of adsorption by up to 0.04 eV (2.2%), a wider cell (where the site was the same) by 0.02 eV (1.0%), and more held layers by 0.08 eV (4.1%), where the percentages are of those energies' mean size.", "method": "Plane-wave PAW DFT in our DFT code. rev-vdW-DF2 made the structures and vibrations, from starts that learned potentials proposed, and r²SCAN+rVV10, optB88-vdW and RPBE are single points on those structures. optB88-vdW is close kin to rev-vdW-DF2, so their agreement shows little. RPBE has no dispersion, so it binds large fragments too weakly, to the slab and to each other. A star marks what is adsorbed. Energies are electronic, with no zero-point energy unless they say so. PET-MAD ran with D3 dispersion. The slab is Al56Ir56, with its lowest 56 atoms held, in a cell of 1.79 nm² by 27.5 Å, with a dipole correction. Its k-mesh is 2×2 shifted for structures and 2×2 shifted for energies, which are extrapolated from a Gaussian smearing of 0.2 eV. Each energy had a search for lower electronic states. rev-vdW-DF2's also tested for a magnet, and the other methods have spin only where it found one. In a bond or a structure the slab's atoms are marked (s) and the layer's (l), and z is from the slab's highest atom under the layer alone. Atoms count as bonded within 1.22 times the sum of their covalent radii plus 0.1 Å, and hollows of different stacking aren't told apart. Wavenumbers are with the slab held still, so by the reduced mass the stretch of a bond to one of its atoms is too low, by up to about half where that atom is much the lighter. The layer is held still too, so the stretch of a heavy atom's bond to one of its light atoms can be several times too low. The layer's copies are spectators, and whatever the equation names is added to them. Every structure has that same count, which stay whole on the slab but are arranged anew, and its energy is taken against the layer alone, as its own search arranged it, which needn't be the lowest way. What is added can squeeze the spectators into the rest of a small cell, which can cost more than on a wide face at this coverage. Only a metal atom that is added, bare or in a complex, may bond to spectators, and not if one of its ligands is their like. Any other bond to one counts as another species, and so as another step. Whether such a layer would form, or last at a process's temperature, isn't tested here. Each reactant and product is at its lowest found, in a cell of its own with the whole layer. But Ir(CH2CHCH2)3* was sought by landing the free molecule, so a lower form may lie behind a barrier. A path may pass through such a form, and the values still count from the given one.", "the_layer_alone_in_rev-vdW-DF2": {"copies_by_their_bonds": {"C to 1 Ir (×3)": 5}}, "search": "The learned potential PET-MAD began 18 scans and 40 guesses with the bonds half made, tried tops in 80 further arrangements of the spectators, and refined the lowest. A further search put DFT's top on the clean face among the spectators. DFT tried only the lowest few paths, and a lower one may exist. Moves between sites, of the spectators too, are taken to be faster than the step.", "known_errors": ["Against 15 barriers of small molecules on Ru, Rh, Ir and NiAl, derived from measurements (three are those of functionals that match molecular beams, one of them RPBE), the mean absolute error was 0.41 eV (46% of the mean size) in rev-vdW-DF2, 0.50 (55%) in r²SCAN+rVV10, 0.35 (39%) in optB88-vdW and 0.16 (18%) in RPBE. On average rev-vdW-DF2 put the 7 from the gas 0.56 eV (77%) too low, the 5 splittings on the surface 0.29 eV (31%) too low and the 3 recombinations 0.28 eV (22%) too high. In rev-vdW-DF2, 29 differences between them of over 0.2 eV (0.87 on average) were 58% off, and 86% had the right sign. So rev-vdW-DF2 missed our pass mark (0.2 eV and 25%, with differences under 50% off and 85% right in sign). RPBE met it. Trends between faces are barely tested. No measured case had a halogen, a precursor or a large ligand, or was on Mo or a silicide.", "In all 26 whole reactions that were checked against tabulated enthalpies (of metal halides, carbonyls and RuO₄), all four methods put the way from the gaseous precursor to the film too far uphill, by a mean 1.6 to 1.9 eV a molecule (47% to 57% of the mean size). Their spread doesn't show this error, and how it's shared among the steps is unknown.", "That check is of clean faces. Among spectators only two values were checked, water's binding among O on Ru and CO's barrier to burning among O on Rh (with 0.44 of a layer, against the measured 0.5), and the mean absolute error was 0.18 eV (20% of the mean size) in rev-vdW-DF2, 0.33 (37%) in r²SCAN+rVV10, 0.18 (21%) in optB88-vdW and 0.27 (30%) in RPBE. These are too few for a pass.", "A lower arrangement may exist. A fragment that is no step's reactant has seldom had such a start.", "Of 161 random states and tops on covered faces, a search twice as long from another seed found one lower by over 0.1 eV for 29 (18%), by 1.12 eV at most, and only a higher one for 25. It found one for 1 of the 2 that had none.", "In 14 random cases with no spin in the narrower cells, VASP's r²SCAN+rVV10 gave the saddles' heights over their two ends within 0.008 eV of this program's on average (1.0% of their mean size), and 0.04 eV at worst."], "outcome": "The top is a saddle that was converged on DFT's forces, with a negative curvature along its mode. DFT relaxations from its two sides gave the structures before and after it. Those could stop at 0.05 eV/Å, so either may be a shelf and no true minimum.", "top_above_the_reactants_eV": {"covered": {"rev-vdW-DF2": 0.46, "r²SCAN+rVV10": 0.28, "optB88-vdW": 0.63, "RPBE": 1.27, "range": "0.99 eV, 150% of their mean size (0.35 eV without RPBE)"}, "clean": {"rev-vdW-DF2": 0.29, "r²SCAN+rVV10": 0.32, "optB88-vdW": 0.31, "RPBE": 0.32}}, "top_above_the_free_molecule_eV": {"covered": {"rev-vdW-DF2": -0.18, "r²SCAN+rVV10": -0.44, "optB88-vdW": -0.21, "RPBE": 1.71, "range": "2.15 eV, 339% of their mean size (0.26 eV without RPBE)", "signs": "differ, but only by RPBE's"}, "clean": {"rev-vdW-DF2": -0.44, "r²SCAN+rVV10": -0.65, "optB88-vdW": -0.45, "RPBE": 0.79}}, "rise_of_the_top_from_the_clean_face_eV": {"rev-vdW-DF2": 0.27, "r²SCAN+rVV10": 0.21, "optB88-vdW": 0.24, "RPBE": 0.92, "range": "0.71 eV, 173% of their mean size (0.06 eV without RPBE)", "signs": "agree"}, "rates": {"about": "By transition-state theory, at kT/h over the highest in free energy of the top and the two sides, with no tunnelling, diffusion or count of equivalent paths. Where two fragments meet, a constant is per site, and is to be multiplied by both coverages. The adsorbate's atoms vibrate harmonically on a rigid slab, with imaginary modes and those under 50 cm⁻¹ raised to that, which understates the entropy of what is loosely bound. They leave out the layer's own vibrations and the entropy of its arrangements. The products apart have no energy here, so no rise to them is counted.", "°C": [200, 300, 400], "forward": {"rev-vdW-DF2_zero_point_change_to_the_top_eV": -0.15, "rev-vdW-DF2_prefactor_over_the_top_at_300_°C_per_s": "7.3e+11", "log10_rate_constant_per_s": {"rev-vdW-DF2": [8.5, 9.1, 9.6], "r²SCAN+rVV10": [10.4, 10.7, 10.9], "optB88-vdW": [6.7, 7.6, 8.3], "RPBE": [-0.1, 2.0, 3.5], "range": [10.5, 8.7, 7.4], "range_without_RPBE": [3.7, 3.1, 2.6]}}, "from_the_gas": {"about": "Of an ideal gas that is trapped at every collision, and then either leaves or takes this step, on 15 sites a nm². It assumes a free way to where the path begins, which may be a ready hole in the layer, so the real chance may be orders of magnitude lower.", "collisions_per_site_and_s_at_10_Pa": [4500.0, 4100.0, 3800.0], "log10_chance_per_collision_if_the_way_in_is_free": {"rev-vdW-DF2": [-2.6, -3.0, -3.2], "r²SCAN+rVV10": [-0.2, -0.8, -1.3], "optB88-vdW": [-2.3, -2.7, -3.0], "RPBE": [-22.7, -19.6, -17.4], "range": [22.5, 18.8, 16.1], "range_without_RPBE": [2.4, 2.2, 1.9]}}}, "in_rev-vdW-DF2": {"apart": {"Ir(CH2CHCH2)3*": "it lies clear of the slab"}, "along_the_path": {"before": {"eV_against_the_top_on_the_structures_mesh": -0.54, "parting_C2–H4_Å": 1.1, "bonded": "it lies clear of the slab"}, "top": {"eV_against_the_top_on_the_structures_mesh": 0.0, "parting_C2–H4_Å": 1.53, "bonded": "C to 1 Ir; H to 1 Ir"}, "after": {"eV_against_the_top_on_the_structures_mesh": -0.21, "parting_C2–H4_Å": 2.23, "bonded": "C to 1 Ir; H to 1 Ir"}}, "at_the_top": {"bonds_to_the_slab_Å": {"C2–Ir(s)": [2.17], "H4–Ir(s)": [1.67]}, "own_bonds_Å": {"Ir1–C2": 2.4, "Ir1–C5": 2.14, "C2–C5": 1.42, "Ir1–C7": 2.17, "C5–C7": 1.45, "Ir1–C10": 2.22, "Ir1–C13": 2.14, "C10–C13": 1.43, "Ir1–C15": 2.19, "C13–C15": 1.42, "Ir1–C18": 2.23, "Ir1–C21": 2.15, "C18–C21": 1.42, "Ir1–C23": 2.17, "C21–C23": 1.44}, "bader_charge_e": -0.17, "bader_charges_e": {"Ir1": 0.59, "C2": -0.25, "C5": -0.11, "C7": -0.12, "C10": -0.14, "C13": -0.1, "C15": -0.1, "C18": -0.12, "C21": -0.07, "C23": -0.1}, "work_function_eV": {"the_layer_alone": 4.01, "with_it": 3.76}, "wavenumbers_cm-1": "729i 29 45 60 62 88 100 155 173 189 204 242 290 300 328 350 368 381 400 411 435 479 578 580 592 628 768 788 792 803 810 878 891 908 910 916 917 929 940 948 955 983 995 1000 1006 1116 1167 1174 1182 1194 1205 1212 1371 1378 1379 1434 1445 1456 1465 1467 1816 2859 2979 2988 3004 3015 3016 3022 3048 3067 3073 3079 3095 3097 3102", "to_the_nearest_spectators_Å": ["H11–H(l) 2.12", "C5–H(l) 2.35", "H6–H(l) 2.36"], "structure_Å": "Ir1 0.00 0.00 4.11; C2 -1.26 0.29 2.09; H3 -2.10 -0.35 2.40; H4 -0.18 -0.61 1.47; C5 -1.02 1.44 2.89; H6 -0.35 2.22 2.52; C7 -1.56 1.50 4.23; H8 -2.55 1.09 4.43; H9 -1.34 2.41 4.81; C10 1.98 -0.81 3.53; H11 2.08 -1.44 2.64; H12 2.46 -1.21 4.43; C13 1.90 0.60 3.33; H14 1.85 1.01 2.31; C15 1.62 1.43 4.45; H16 2.07 1.23 5.42; H17 1.40 2.49 4.26; C18 -1.51 -1.56 4.61; H19 -1.83 -2.25 3.83; H20 -2.33 -1.05 5.14; C21 -0.28 -1.78 5.27; H22 0.36 -2.62 5.00; C23 0.18 -0.73 6.14; H24 -0.54 -0.21 6.77; H25 1.19 -0.81 6.56; Ir(s) -0.80 -0.11 0.01; H(l) 2.65 -3.47 2.55; H(l) -3.30 1.63 2.33; H(l) 0.13 4.53 2.44"}}, "notes": ["Ir(CH2CHCH2)3* is bound differently on the clean face (C to 1 Ir), so the two faces' values are of unlike states.", "In RPBE the reactant lies above the free molecule at this structure, so barriers and rates from that state mean little there."], "run_times": ["a search for a fragment's layers with the learned potential PET-MAD (224 atoms): 12,138 s on 16 vCPUs (AMD EPYC).", "anneals by molecular dynamics, and relaxations with a learned potential, and not DFT (152 atoms): 91 s on one shared H100.", "relaxations with a learned potential, and not DFT (152 atoms): 2 s on one shared H100.", "rev-vdW-DF2 relaxation of a slab in our DFT code, 4 runs (152 atoms): 191 to 364 s each on 16 vCPUs (AMD EPYC).", "rev-vdW-DF2 single point on a slab in our DFT code, with a search for lower electronic states, 4 runs (152 to 177 atoms): 82 to 333 s each on 16 vCPUs (AMD EPYC).", "a search for a fragment's poses with the learned potential PET-MAD (137 atoms): 1,326 s on 16 vCPUs (AMD EPYC).", "a search for a step's saddles with the learned potential PET-MAD, 3 runs (137 to 177 atoms): 994 to 4,613 s each on 16 vCPUs (AMD EPYC, Intel Xeon).", "a search for a fragment's poses among spectators with the learned potential PET-MAD (177 atoms): 691 s on 16 vCPUs (AMD EPYC).", "rev-vdW-DF2 search for a saddle and its ends in our DFT code, with the learned potential PET-MAD choosing the steps (177 atoms): 2,169 s on 16 vCPUs (AMD EPYC).", "r²SCAN+rVV10 single point on a slab in our DFT code, with a search for lower electronic states, 2 runs (152 to 177 atoms): 259 to 1,015 s each on 16 vCPUs (AMD EPYC, Intel Xeon).", "optB88-vdW single point on a slab in our DFT code, with a search for lower electronic states, 2 runs (152 to 177 atoms): 78 to 226 s each on 16 vCPUs (AMD EPYC, Intel Xeon).", "RPBE single point on a slab in our DFT code, with a search for lower electronic states, 2 runs (152 to 177 atoms): 51 to 56 s each on 16 vCPUs (AMD EPYC).", "rev-vdW-DF2 force constants of an adsorbate by finite differences in our DFT code, 5 runs (177 atoms): 863 to 3,518 s each on 16 vCPUs (AMD EPYC, Intel Xeon)."]}